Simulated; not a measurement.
{"formula": "Y4CuO7", "space_group": "C2/m", "property": "band gap and magnetic moments under pressure", "method": {"name": "r²SCAN, from cells of slightly less and more volume with the shape and atoms relaxed, at 0 K", "program": "dft", "known_error": "In our tests of r²SCAN on nine mostly stiff crystals without moments, the gap's dE/d ln V was on average 1.0 eV from the measured one and its dE/dP 7 meV per GPa, though a soft crystal's error per GPa can be many times that, and those tests say nothing of a magnet's slopes."}, "notes": ["The remaining notes are on the crystal's structure and ground state.", "r²SCAN can choose the wrong magnetic order, or give one to a crystal that really has none."], "caution": "Some of these results are doubtful; see the notes after them.", "values": {"gap_slope_with_pressure_meV_per_GPa": -1.5, "gap_slope_with_log_volume_eV": 0.2, "least_direct_gap_slope_with_log_volume_eV": 0.13, "log_moment_slope_with_log_volume": 0.34, "hydrostatic_bulk_modulus_GPa": 133}, "structure": {"cell": {"a": 12.511, "b": 3.842, "c": 8.905, "beta": 133.77}, "sites": [["Y", "4i", 0.2531, 0, 0.8446], ["Y", "4i", 0.4134, 0, 0.6044], ["Cu", "2a", 0, 0, 0], ["O", "2b", 0, 0.5, 0], ["O", "4i", 0.0899, 0, 0.8917], ["O", "4i", 0.2056, 0, 0.5575], ["O", "4i", 0.3664, 0, 0.3026]], "relaxed_in": "r²SCAN", "starting_structure": "a calculated one from the Alexandria database"}, "ground_state": {"method": "r²SCAN", "program": "dft", "energy_above_hull_meV_per_atom": 59, "band_gap_eV": 1.33, "magnetic_order": "antiferromagnetic"}, "notes_on_the_results": {"notes": ["With 2% less and more volume (steps of 0.02 in ln V), and the shape and atoms relaxed, in the same magnetic order, the pressure changes by +2.81 and −2.50 GPa, which is a bulk modulus of 133 GPa. Each 1% of volume changes a by 0.10%, b by 0.25% and c by 0.51%, and the angles too.", "The r²SCAN gap changes by −4 meV when squeezed and by +4 meV when stretched, so dE/d ln V is 0.20 eV and dE/dP is −1.5 meV per GPa.", "The least direct gap changes by −3 meV when squeezed and by +2 meV when stretched, so its dE/d ln V is 0.13 eV and its dE/dP is −1.0 meV per GPa.", "The integral of the spin density's size, which is 0.07 μB per atom, changes by −0.69% when squeezed and by +0.67% when stretched, so d ln m/d ln V is 0.34.", "A slope of under 1 eV in the volume is within the method's error, so even its sign is unsure.", "The remaining notes are on the crystal's structure and ground state.", "Without a U, the gap in r²SCAN of a compound with moments on an open d shell can be several times too narrow."]}, "run_times": {"this_property": ["r²SCAN relaxation in a fixed cell, 9 runs (24 atoms, 144 k-points, spin-polarised): from 52 s (2 steps) to 1.7 min (4 steps) on 16 vCPUs (AMD EPYC), summing to 13 min.", "r²SCAN single point with band energies, 3 runs (24 atoms, 144 k-points, bands at 95 k-points, spin-polarised): 44 to 51 s each on 16 vCPUs (AMD EPYC), summing to 2.4 min.", "Together these used 4.0 vCPU-hours."]}}